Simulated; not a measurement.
{"formula": "MoOCl4", "space_group": "P-1", "property": "relaxed structure and formation energy", "method": {"name": "r²SCAN+rVV10", "program": "dft", "known_error": "On crystals of molecules or chains in our tests, it missed measured formation enthalpies by 0.07 eV per atom and volumes by 3% on average. Its competing phases and elements may have used any of our builds. Put on one zero, their energies agreed within 0.13 meV per atom in nine of ten, but about one magnetic run in fifty ended in another state."}, "notes": ["The hull is built from a list of measured and predicted phases of these elements, in the same method. Most of those were relaxed by a learned potential and then loosely by DFT, which in a few left the potential's cell as it was.", "In our tests the cohesive energies of 22 transition metals missed by 0.4 eV per atom on average, and a compound carries its elements' errors in proportion.", "The cohesive energy is relative to free atoms, and not to free molecules.", "A label such as Cl1 counts that element's sites, in the structure's order.", "The formation energy is relative to bcc Mo, O₂ molecules and Cl₂ molecules.", "Another structure of this formula may hold other molecules, as an isomer does, and then isn't a form of the same compound."], "caution": "Some of these results are doubtful; see the notes after them.", "values": {"formation_energy_eV_per_atom": -1.309, "energy_above_hull_meV_per_atom": 16, "cohesive_energy_eV_per_atom": 3.66, "band_gap_eV": 1.57, "gap_is_direct": false, "least_direct_gap_eV": 1.61, "density_g_per_cm3": 3.02, "volume_Å3_per_atom": 23.28, "magnetic_order": "none", "dimensions_of_bonding": 0, "is_polar": false, "nearest_neighbours_Å": {"Mo–O": 1.65, "Mo–Cl": 2.27}, "neighbours": {"Mo": "1 O at 1.65 Å and 5 Cl (4 at 2.27 to 2.37 and 1 at 2.99 Å) [MoOCl₅ octahedron, uneven bonds, angles 77 to 103°]", "O": "1 Mo at 1.65 Å", "Cl1": "1 Mo at 2.29 Å", "Cl2": "2 Mo at 2.37 and 2.99 Å (103° apart)", "Cl3": "1 Mo at 2.29 Å", "Cl4": "1 Mo at 2.27 Å"}, "lowest_mixture_of_other_formulas": [{"formula": "MoCl6", "space_group": "P-31m", "share_of_atoms": 0.583, "formation_energy_eV_per_atom": -1.017, "structure_is_from": "the Materials Project"}, {"formula": "MoO2Cl2", "space_group": "Cc", "share_of_atoms": 0.417, "formation_energy_eV_per_atom": -1.659, "structure_is_by_analogy": true}], "energy_above_that_mixture_meV_per_atom": -24}, "measured": ["Measured on MoOCl4 (phase not stated): formation enthalpy -153 kcal/mol (298 K)."], "structure": {"cell": {"a": 6.105, "b": 7.2, "c": 6.905, "alpha": 103.86, "beta": 91.25, "gamma": 107.65}, "sites": [["Mo", "2i", 0.0749, 0.2235, 0.273], ["O", "2i", 0.0008, 0.278, 0.5033], ["Cl", "2i", 0.1753, 0.6722, 0.892], ["Cl", "2i", 0.1899, 0.1062, 0.8514], ["Cl", "2i", 0.3411, 0.0682, 0.3186], ["Cl", "2i", 0.366, 0.5072, 0.2682]], "relaxed_in": "r²SCAN+rVV10", "before_relaxation": {"source": "a calculated one from the Materials Project", "space_group": "P-1", "cell": {"a": 6.642, "b": 7.676, "c": 7.789, "alpha": 103.49, "beta": 93.27, "gamma": 108.15}, "sites": [["Mo", "2i", 0.0701, 0.2176, 0.2735], ["O", "2i", 0.0109, 0.2724, 0.4828], ["Cl", "2i", 0.1558, 0.6801, 0.8825], ["Cl", "2i", 0.1747, 0.0906, 0.8469], ["Cl", "2i", 0.3232, 0.0744, 0.3059], ["Cl", "2i", 0.3453, 0.4854, 0.2647]]}}, "notes_on_the_results": {"notes": ["DFT reaches this structure both by itself and after a learned potential has taken the relaxation's first steps. No distortion of lower symmetry was looked for, except any that an order of spins or orbitals brings, so the crystal may be unstable against one.", "Through its 1 O and 5 Cl, Mo shares an edge with 1 Mo.", "The strongest bonds, judged by their lengths, form separate Mo₂O₂Cl₈ groups, and the shortest contact between those is O–O at 3.21 Å.", "The crystal lies 16 meV per atom above another structure of this formula, one from our own calculations in space group I4. That structure has a formation energy of −1.324 eV per atom and 23.0 Å³ per atom, and is listed with 6 atoms in its primitive cell. On its own mesh of k-points, that structure's gap is 1.5 eV in r²SCAN+rVV10.", "No moments survive from a start with parallel spins.", "The band gap is indirect, from the zone-boundary point k = (0.5, 0, −0.5) to a point near k = (−0.26, 0.1, 0.03). The least direct gap lies at a point near k = (−0.4, 0.05, 0.15). Here k is in the reciprocal axes of the conventional cell.", "In our tests on crystals of molecules, so narrow a gap in r²SCAN+rVV10 was typically 25 to 40% narrower than HSE06's."]}, "run_times": {"relaxation_and_ground_state": ["r²SCAN+rVV10 single point, 2 runs (12 atoms, 36 k-points, spin-polarised): 8 s each on 16 vCPUs (AMD EPYC).", "r²SCAN+rVV10 relaxation, 4 runs (12 atoms): from 6 s (18 k-points, 7 steps) to 19 s (36 k-points, 11 steps) on 16 vCPUs (AMD EPYC), summing to 43 s.", "r²SCAN+rVV10 single point with band energies, 3 runs (12 atoms, 36 k-points): from 7 s (bands at 82 k-points) to 9 s (bands at 155 k-points) on 16 vCPUs, summing to 23 s.", "Together these used 22 vCPU-minutes."]}}